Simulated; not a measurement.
{"formula": "SiC", "space_group": "P3m1", "property": "Bader charges", "method": {"name": "r²SCAN, with Bader's analysis of the density", "program": "our DFT code", "known_error": "In our tests on over 100 crystals, our DFT code's and VASP's mean charges of an element differed by 0.01 e in the median, and by about 0.3 e at most, in perchlorates, where our DFT code's match a calculation with all the electrons."}, "notes": ["A Bader charge is not an oxidation state: in a salt it's usually smaller, and in an alloy it also counts how the atoms share the space.", "Our own script averages the atoms' charges, and gives any maximum of the density on a bond between two like atoms of a non-metal or metalloid to those atoms.", "The remaining notes are on the crystal's structure and ground state.", "The gap in r²SCAN is typically 20 to 30% too narrow, by our tests."], "caution": "The crystal's structure or ground state is in some doubt; see the notes after the results.", "values": {"mean_charges_e": {"Si": 2.88, "C": -2.88}, "mean_basin_volumes_Å3": {"Si": 4.3, "C": 16.4}}, "structure": {"cell": {"a": 3.078, "c": 98.218}, "sites": [["Si", "1a", 0, 0, 0], ["Si", "1a", 0, 0, 0.0513], ["Si", "1a", 0, 0, 0.1026], ["Si", "1a", 0, 0, 0.1539], ["Si", "1a", 0, 0, 0.2565], ["Si", "1a", 0, 0, 0.3078], ["Si", "1a", 0, 0, 0.4103], ["Si", "1a", 0, 0, 0.4616], ["Si", "1a", 0, 0, 0.5129], ["Si", "1a", 0, 0, 0.5898], ["Si", "1a", 0, 0, 0.6923], ["Si", "1a", 0, 0, 0.7437], ["Si", "1a", 0, 0, 0.8462], ["Si", "1a", 0, 0, 0.8975], ["Si", "1b", "1/3", "2/3", 0.0256], ["Si", "1b", "1/3", "2/3", 0.1282], ["Si", "1b", "1/3", "2/3", 0.1796], ["Si", "1b", "1/3", "2/3", 0.2309], ["Si", "1b", "1/3", "2/3", 0.3334], ["Si", "1b", "1/3", "2/3", 0.3847], ["Si", "1b", "1/3", "2/3", 0.4872], ["Si", "1b", "1/3", "2/3", 0.5385], ["Si", "1b", "1/3", "2/3", 0.6411], ["Si", "1b", "1/3", "2/3", 0.718], ["Si", "1b", "1/3", "2/3", 0.7949], ["Si", "1b", "1/3", "2/3", 0.8718], ["Si", "1b", "1/3", "2/3", 0.9487], ["Si", "1c", "2/3", "1/3", 0.0769], ["Si", "1c", "2/3", "1/3", 0.2052], ["Si", "1c", "2/3", "1/3", 0.2821], ["Si", "1c", "2/3", "1/3", 0.359], ["Si", "1c", "2/3", "1/3", 0.4359], ["Si", "1c", "2/3", "1/3", 0.5642], ["Si", "1c", "2/3", "1/3", 0.6154], ["Si", "1c", "2/3", "1/3", 0.6667], ["Si", "1c", "2/3", "1/3", 0.7693], ["Si", "1c", "2/3", "1/3", 0.8206], ["Si", "1c", "2/3", "1/3", 0.9231], ["Si", "1c", "2/3", "1/3", 0.9744], ["C", "1a", 0, 0, 0.0321], ["C", "1a", 0, 0, 0.0834], ["C", "1a", 0, 0, 0.1347], ["C", "1a", 0, 0, 0.2372], ["C", "1a", 0, 0, 0.2885], ["C", "1a", 0, 0, 0.391], ["C", "1a", 0, 0, 0.4423], ["C", "1a", 0, 0, 0.4936], ["C", "1a", 0, 0, 0.5705], ["C", "1a", 0, 0, 0.6731], ["C", "1a", 0, 0, 0.7244], ["C", "1a", 0, 0, 0.8269], ["C", "1a", 0, 0, 0.8782], ["C", "1a", 0, 0, 0.9808], ["C", "1b", "1/3", "2/3", 0.0064], ["C", "1b", "1/3", "2/3", 0.109], ["C", "1b", "1/3", "2/3", 0.1604], ["C", "1b", "1/3", "2/3", 0.2116], ["C", "1b", "1/3", "2/3", 0.3141], ["C", "1b", "1/3", "2/3", 0.3654], ["C", "1b", "1/3", "2/3", 0.4679], ["C", "1b", "1/3", "2/3", 0.5193], ["C", "1b", "1/3", "2/3", 0.6218], ["C", "1b", "1/3", "2/3", 0.6987], ["C", "1b", "1/3", "2/3", 0.7756], ["C", "1b", "1/3", "2/3", 0.8525], ["C", "1b", "1/3", "2/3", 0.9295], ["C", "1c", "2/3", "1/3", 0.0577], ["C", "1c", "2/3", "1/3", 0.1859], ["C", "1c", "2/3", "1/3", 0.2628], ["C", "1c", "2/3", "1/3", 0.3397], ["C", "1c", "2/3", "1/3", 0.4166], ["C", "1c", "2/3", "1/3", 0.5449], ["C", "1c", "2/3", "1/3", 0.5962], ["C", "1c", "2/3", "1/3", 0.6475], ["C", "1c", "2/3", "1/3", 0.75], ["C", "1c", "2/3", "1/3", 0.8013], ["C", "1c", "2/3", "1/3", 0.9039], ["C", "1c", "2/3", "1/3", 0.9552]], "relaxed_in": "r²SCAN", "starting_structure": "a calculated one from the Materials Project"}, "ground_state": {"method": "r²SCAN", "program": "our DFT code", "energy_above_hull_meV_per_atom": 0, "magnetic_order": "none"}, "notes_on_the_results": {"notes": ["The remaining notes are on the crystal's structure and ground state.", "Another structure of this formula is level with the crystal within the error of its estimate. The estimate rests on a stored DFT result in VASP's r²SCAN, shifted by a fit to the scale of our DFT code's r²SCAN. Only the shift depends on a structure that a learned potential relaxed."]}, "run_times": {"this_property": ["Our DFT code, r²SCAN single point with Bader charges (78 atoms, 144 k-points): 87 s on 16 vCPUs (AMD EPYC)."]}}